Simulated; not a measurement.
{"formula": "Ba2FeWO6", "space_group": "Immm", "property": "vacancy", "of": {"defect": "O vacancy", "charge": 0}, "method": {"name": "r²SCAN+U (U = 2.5 eV on Fe and 3 eV on W) supercell, relaxed in a fixed cell", "program": "dft", "known_error": ""}, "notes": ["Only the neutral defect was calculated, though in a crystal with a gap a charged one may cost less.", "An element's sites are numbered in the order in which the structure lists them.", "The values leave out spin–orbit coupling.", "The remaining notes are on the crystal's structure and ground state.", "In our tests on oxides, the gap in r²SCAN with a U missed measured ones by 0.5 eV on average, and was about as often too wide as too narrow.", "r²SCAN+U can choose the wrong magnetic order, or give one to a crystal that really has none.", "With a U, an order of the d orbitals can distort a crystal far more than it really does."], "caution": "Some of these results are doubtful; see the notes after them.", "values": {"formation_energy_with_its_atom_put_in_its_element_eV": null, "element_as": null, "change_of_net_moment_muB": null}, "structure": {"cell": {"a": 5.702, "b": 5.781, "c": 8.25}, "sites": [["Ba", "4i", 0, 0, 0.248], ["Fe", "2b", 0, 0.5, 0.5], ["W", "2d", 0.5, 0, 0.5], ["O", "4j", 0.5, 0, 0.2664], ["O", "8n", 0.2391, 0.2638, 0]], "relaxed_in": "r²SCAN+U (U = 2.5 eV on Fe and 3 eV on W)", "starting_structure": "a measured one from the Crystallography Open Database"}, "ground_state": {"method": "r²SCAN+U", "program": "dft", "energy_above_hull_meV_per_atom": 0, "magnetic_order": "antiferromagnetic"}, "notes_on_the_results": {"notes": ["Those differ slightly, which adds to the error of any difference between the runs, and can by itself fail a check.", "Its energy isn't settled. It changes how the orbitals are filled over 5.0 Å away, so the supercell has left the crystal's state. In a supercell of 60 atoms that repeats every 10.0 Å, the calculation gave 5.67 eV for the vacancy on O2, against O₂'s fitted energy. The vacancy is set against the supercell relaxed without it, which lies 0.05 eV under the undistorted crystal. The cell's net moment changed by 2.00 μB. A lone vacancy's energy in this crystal may be very different, so nothing here counts as a value. A learned potential (PET-OMat) gave DFT its first guess.", "The remaining notes are on the crystal's structure and ground state.", "The crystal's structure is within 0.1 Å of space group Fm-3m.", "The crystal's relaxation began in space group Fm-3m with 10 atoms in the primitive cell, and didn't keep that symmetry.", "The lowest calculated mixture of competing phases rests on the fitted energy of Fe, with which that metal's compounds are usually off by 0.1 eV for each of its atoms, and seldom by over 0.3. Alloys and other metal-rich compounds of Fe are left out in r²SCAN+U, and one of them might lower the mixture."]}, "run_times": {"this_property": ["The learned potential PET-OMat, relaxations of a supercell with a vacancy (59 atoms, 2 defect positions): 57 s on 16 vCPUs (AMD EPYC).", "r²SCAN+U single point, 2 runs (59 atoms, 8 k-points, spin-polarised): 4.6 to 8.3 min each on 16 vCPUs (AMD EPYC).", "r²SCAN+U relaxation in a fixed cell, 7 runs (8 k-points, spin-polarised): from 81 s (59 atoms, 7 steps) to 5.5 min (59 atoms, 16 steps) on 16 vCPUs (AMD EPYC), summing to 21 min.", "r²SCAN+U single point (20 atoms, 24 k-points, spin-polarised): 20 s on 4 vCPUs (AMD EPYC).", "r²SCAN+U single point, 4 runs (spin-polarised): from 12 s (20 atoms, 81 k-points) to 2.5 min (60 atoms, 3×3×3 k-mesh) on 16 vCPUs (AMD EPYC), summing to 6.2 min.", "r²SCAN+U relaxation in a fixed cell, with its SCF unconverged (59 atoms, 8 k-points, spin-polarised, 2 steps): 11 min on 16 vCPUs (AMD EPYC).", "r²SCAN+U relaxation in a fixed cell (59 atoms, 8 k-points, spin-polarised, 12 steps): 50 min on 16 vCPUs (AMD EPYC).", "Together these used 27 vCPU-hours.", "Its runs, timed or not, include those on the perfect crystal, but not any shared ones behind its element's energy."]}}